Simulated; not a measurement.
{"formula": "Sc2S3", "space_group": "Fddd", "property": "Seebeck coefficient against doping and temperature", "of": {"carriers": "holes"}, "method": {"name": "Boltzmann equation at a constant relaxation time, on HSE06's bands with spin–orbit coupling, as our own script fitted them to its levels and r²SCAN's", "program": "The DFT code and BoltzTraP2 26.3.1", "known_error": "In our only tests with gaps over 1 eV in r²SCAN, on three oxides and TiCoSb, whose gaps reach 2.2 eV, it fell short of all 14 measured coefficients, typically by a third. Our checks add no k-points between the lines that a note describes, so a value can occasionally be off by several times what they show, above all where many bands cross near an edge, as in a supercell."}, "notes": ["Each mass is that of one parabolic band with as many holes and the same conductivity or Seebeck coefficient.", "The values without an axis are for grains of all orientations side by side.", "While one sign of carrier conducts, the coefficient depends on how the relaxation time changes with energy, and not on its length. The second set of values has scattering in proportion to the density of states, which in doped crystals missed measurements by more, nearly always falling short, and sometimes had the wrong sign.", "Doping only moves the Fermi level in the static crystal's bands, which is crude at 10²¹ per cm³. Phonon drag and polarons are left out, and whether the crystal can be so doped or so heated isn't calculated.", "The remaining notes are on the crystal's structure and ground state.", "The gap in r²SCAN is typically 20 to 30% too narrow, by our tests."], "values": {"net_doping_per_cm3": [1e+18, 1e+19, 1e+20, 1e+21], "seebeck_coefficient_microvolt_per_K": {"300 K": [501, 306, 139, 45], "600 K": [613, 416, 230, 86], "900 K": [677, 479, 286, 120]}, "seebeck_coefficient_with_scattering_by_density_of_states_microvolt_per_K": {"300 K": [435, 242, 82, 20], "600 K": [537, 340, 158, 40], "900 K": [599, 402, 212, 62]}, "seebeck_coefficient_by_axis_microvolt_per_K": {"a": {"300 K": [500, 306, 139, 47], "600 K": [614, 417, 231, 89], "900 K": [679, 481, 288, 124]}, "b": {"300 K": [500, 305, 138, 49], "600 K": [615, 418, 232, 92], "900 K": [682, 484, 292, 128]}, "c": {"300 K": [502, 306, 139, 37], "600 K": [610, 413, 226, 74], "900 K": [668, 470, 276, 105]}}, "conductivity_over_relaxation_time_1e18_per_ohm_m_s": {"300 K": [0.038, 0.37, 3.5, 29], "600 K": [0.034, 0.33, 3.2, 28], "900 K": [0.03, 0.3, 3.0, 26]}, "conductivity_over_relaxation_time_by_axis_1e18_per_ohm_m_s": {"a": {"300 K": [0.037, 0.37, 3.4, 29], "600 K": [0.033, 0.33, 3.2, 28], "900 K": [0.03, 0.3, 3.0, 26]}, "b": {"300 K": [0.04, 0.4, 3.7, 32], "600 K": [0.036, 0.36, 3.5, 31], "900 K": [0.033, 0.33, 3.2, 29]}, "c": {"300 K": [0.036, 0.36, 3.3, 27], "600 K": [0.032, 0.32, 3.1, 25], "900 K": [0.028, 0.28, 2.7, 22]}}, "undoped_seebeck_coefficient_microvolt_per_K": {"900 K": -331}, "undoped_seebeck_coefficient_with_scattering_by_density_of_states_microvolt_per_K": {"900 K": -384}, "undoped_seebeck_coefficient_by_axis_microvolt_per_K": {"a": {"900 K": -377}, "b": {"900 K": -325}, "c": {"900 K": -284}}, "undoped_conductivity_over_relaxation_time_1e18_per_ohm_m_s": {"900 K": 5e-05}, "undoped_conductivity_over_relaxation_time_by_axis_1e18_per_ohm_m_s": {"a": {"900 K": 5.2e-05}, "b": {"900 K": 5.4e-05}, "c": {"900 K": 4.4e-05}}, "undoped_carriers_of_each_sign_per_cm3": {"900 K": 610000000000000.0}, "fermi_level_below_the_valence_band_top_eV": {"300 K": [-0.08, -0.02, 0.06, 0.26], "600 K": [-0.23, -0.11, 0.02, 0.24], "900 K": [-0.4, -0.22, -0.04, 0.22]}, "conductivity_mass_in_electron_masses": {"300 K": [0.75, 0.75, 0.81, 0.96], "600 K": [0.84, 0.84, 0.87, 1.0], "900 K": [0.92, 0.93, 0.94, 1.1]}, "seebeck_mass_in_electron_masses": {"300 K": [1.1, 1.1, 1.2, 1.5], "600 K": [1.3, 1.3, 1.3, 1.5], "900 K": [1.4, 1.4, 1.4, 1.5]}, "highest_power_factor_over_relaxation_time_1e10_W_per_m_K2_s": {"300 K": 7.7, "600 K": 23, "900 K": 38}, "doping_at_that_power_factor_per_cm3": {"300 K": 4e+20, "600 K": 5e+20, "900 K": 7e+20}, "seebeck_coefficient_at_that_power_factor_microvolt_per_K": {"300 K": 78, "600 K": 126, "900 K": 146}, "with_a_coefficient_of_at_least_100_microvolt_per_K": {"highest_power_factor_over_relaxation_time_1e10_W_per_m_K2_s": {"300 K": 7.3}, "doping_at_that_power_factor_per_cm3": {"300 K": 2e+20}, "seebeck_coefficient_at_that_power_factor_microvolt_per_K": {"300 K": 100}}, "gap_of_these_bands_eV": 1.95}, "structure": {"origin_choice": 2, "cell": {"a": 7.413, "b": 10.42, "c": 22.12}, "sites": [["Sc", "16g", 0.125, 0.125, 0.0414], ["Sc", "16g", 0.125, 0.125, 0.3774], ["S", "16e", 0.3653, 0.125, 0.125], ["S", "32h", 0.1166, 0.3702, 0.2056]], "relaxed_in": "r²SCAN", "starting_structure": "a calculated one from the Materials Project"}, "ground_state": {"method": "r²SCAN", "program": "dft", "energy_above_hull_meV_per_atom": 0, "magnetic_order": "none"}, "notes_on_the_results": {"notes": ["The bands are r²SCAN's, corrected by a fit to HSE06's own levels at 36 k-points. Near the edges the fit misses a point that is left out of it by about 2 meV, on average.", "The bands have a gap of 1.95 eV, against a gap of 1.35 eV in r²SCAN with spin–orbit coupling.", "Within 0.3 eV of their top, the valence bands have maxima at Γ (one valley, shared by 2 bands) and at Γ (one valley, 0.12 eV lower).", "The sums count the calculated bands' states within 1.2 eV of the band edges, with BoltzTraP2's limit on the Fermi function's argument (fd._FD_XMAX) set to 60. For the second set, our script finds the mean squared velocity at each energy in bins of 0.005 meV, on up to eight randomly shifted k-meshes.", "BoltzTraP2 interpolated the bands from 855 k-points that symmetry leaves distinct, and misses further points near the edges by about 1 meV. The crystal's lattice planes lie up to 11.1 Å apart, so each k-point near a band edge was put on a line of 16 across the zone, at right angles to those planes. As a check, the sums were repeated with lines of half as many, and with a Fourier series that is smoother from one line to the next, each time with other random shifts. That changes the given tables of Seebeck coefficients and conductivities by 2% or less, with a coefficient's size taken as at least 86 μV/K and at most 500.", "The undoped values hang on the gap, and the coefficient above all on the assumption that electrons and holes have the same relaxation time. At 900 K they hold only for a perfect crystal, since a real one's defects can outnumber so few carriers. At 300 and 600 K so few carriers cross the gap that they aren't given.", "The highest power factor is sought among the dopings of 10¹⁷ to 10²¹ per cm³ that give the coefficient the carriers' own sign, and leave the Fermi level within 0.5 eV of the gap. At 300 K its coefficient is under 100 μV/K in size, so the carriers' own conduction of heat would leave a poor thermoelectric."]}, "run_times": {"this_property": ["r²SCAN+SOC single point with band energies, 15 runs (20 atoms, 24 k-points): from 35 s (bands at 5 k-points) to 12 min (bands at 80 k-points) on 16 vCPUs, summing to 95 min.", "Gaussian-process model of a hybrid's correction to the bands, 3 runs: 1 to 2 s each on 4 vCPUs (AMD EPYC), summing to 5 s.", "HSE06+SOC single point with band energies, 4 runs (20 atoms, 15 k-points, light settings): from 3.8 min (bands at 6 k-points) to 12 min (bands at 9 k-points) on 32 vCPUs, summing to 31 min.", "BoltzTraP2, band interpolation and Boltzmann transport, 3 runs (20 atoms, 12 bands): from 18 s (449 irreducible k-points) to 29 s (855 irreducible k-points) on 4 vCPUs (AMD EPYC), summing to 74 s.", "BoltzTraP2, band interpolation and search for valleys (20 atoms, 12 bands, 221 irreducible k-points): 3 s on 4 vCPUs (AMD EPYC).", "Together these used 42 vCPU-hours."]}}